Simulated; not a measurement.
{"material": "YIr₂ on α-Ga₂O₃(11-20)", "family": "contacts to zinc oxide and gallium oxide", "design": {"semiconductor": "alpha-Ga2O3", "face": "(11-20)", "contact": "YIr2"}, "name": "YIr₂ on α-Ga₂O₃(11-20)", "semiconductor": "alpha-Ga2O3", "semiconductor_face": "(11-20)", "contact": "YIr2", "contact_structure": "relaxed from COD 2310885", "contact_space_group": "Fd-3m", "spin": "none, so any magnetic order is left out", "terminating_element": null, "segregated_element": null, "method": "Periodic cells of alternating semiconductor and contact, each with two interfaces and its own orientation of the contact, which takes the strain. The learned potential PET-MAD chose each cell's endings and arrangement. Our DFT code then relaxed all but the semiconductor's middle in r²SCAN (PAW, 480 eV). A barrier joins r²SCAN's Fermi level to the bulk's HSE06 band edges through the electrostatic potential in that middle, with spin–orbit coupling in the valence edge. It and the interface energy are means of the cell's two interfaces. The interface energy is against the bulk semiconductor and the strained contact, whose strain energy is the learned potential's, at the chemical potentials given, which are in the middle of any range that is left free, and against the pure element for any added atoms. That with no reservoir has each cell at the potentials that favour it least, of those that the two crystals allow. A relaxation has settled once its forces are under 0.12 eV/Å and the next step promises under 0.03 eV, or once they are under 0.35 eV/Å and two steps have gained under 0.03 eV.", "check_against_measurements": {"summary": "This method failed its comparison with measurements on such contacts. Against published electron barriers of 28 contacts on ZnO and β-Ga₂O₃, it was 0.57 eV off (root mean square), and 0.28 eV too low on average. The difference between two contacts was 0.75 eV off, which is worse than the 0.25 eV of predicting none, as it makes barriers vary with the metal far more than measured ones do. Compounds and interface energies are unchecked. That comparison came before the search was made to favour stoichiometric faces, and a rerun of most of its cases was still worse than predicting none. The calculated gaps of ZnO and β-Ga₂O₃ are only 2.50 and 4.19 eV, against a measured 3.35 (as quoted in Allen's thesis, University of Canterbury, 2008) and 4.88 (as quoted by Mock et al., Physical Review B 96, 245205, 2017), so hole barriers are probably too low. So these values are this method's, and aren't known to be a real contact's.", "properties": {}}, "notes": ["every interface is clean and at 0 K; the search lets the outer 3 to 4 Å of each crystal mix, which for a reactive metal can take up most or all of the contact, as that may be only 11 Å thick", "the search is short and can miss the lowest arrangement, and the barriers have no image lowering or band bending", "the k-mesh is shifted to leave out the zone's centre, so states at a band's very edge aren't sampled; a negative barrier means that the Fermi level lies in the band, and its size is rough", "VASP supplied the band edges' small steps from the k-mesh to the true extrema, and the spin–orbit shift", "in choosing the cells, any more or less O than a stoichiometric face has was priced at whichever end of the semiconductor's range of chemical potentials favours it least"], "caution": "Some of these results are doubtful; see the notes after them.", "electron_barrier_eV": 0.92, "hole_barrier_eV": 3.7, "hse06_band_gap_eV": 4.62, "interface_energy_J_per_m2": -1.4, "interface_energy_with_no_reservoir_J_per_m2": 0.6, "values_are": "means over the cells", "cells_without_a_result": 0, "barrier_standard_error_eV": 0.82, "barrier_standard_error_is": "from the difference between a cell's two interfaces", "chemical_potentials_against_the_elements_eV": {"Ga": -2.59, "O": -1.72, "Y": -1.33, "Ir": -0.66}, "cells": [{"contact_face": "(110)", "contact_strains_percent": [2.9, -6.5], "area_angstrom2": 38.7, "formula": "Ga31Ir20O49Y14", "electron_barrier_eV": 0.92, "hole_barrier_eV": 3.7, "interface_energy_J_per_m2": -1.4, "rough_electron_barriers_at_the_semiconductors_upper_and_lower_faces_from_the_field_in_its_middle_eV": [0.1, 1.75], "k_mesh": [6, 4, 1], "largest_force_eV_per_angstrom": 0.054, "relaxation_settled": true, "thickest_mixed_layer_angstrom": 1.7, "contact_atoms": 34, "contact_atoms_over_3.6_angstrom_from_the_semiconductors": 20, "structure_from_the_learned_potential": {"lattice_angstrom": [[5.325, 0.0, 0.0], [0.659, 7.264, 0.0], [-0.197, 0.669, 37.218]], "species": ["Y", "Y", "Ir", "Ir", "Ir", "Ir", "Ga", "Y", "Y", "Y", "O", "O", "O", "O", "O", "O", "Ga", "Ga", "Ga", "Ga", "O", "O", "O", "O", "O", "O", "Ga", "Ga", "Ga", "Ga", "O", "O", "O", "O", "O", "O", "Ga", "Ga", "Ga", "Ga", "O", "O", "O", "O", "O", "O", "Ga", "Ga", "Ga", "Ga", "O", "O", "O", "O", "O", "O", "Ga", "Ga", "Ga", "Ga", "O", "O", "O", "O", "O", "O", "Ga", "Ga", "Ga", "Ga", "O", "O", "O", "O", "O", "O", "Ga", "Ga", "Ga", "Ga", "O", "O", "O", "O", "O", "Y", "Y", "O", "O", "Ga", "Ga", "Ir", "Y", "Ir", "Ir", "Ir", "Y", "Ir", "Y", "Ir", "Ir", "Ir", "Ir", "Y", "Y", "Ir", "Ir", "Ir", "Ir", "Y", "Y", "Ir", "Ir", "Ir"], "cartesian_positions_angstrom": [[4.216, 2.784, -12.24], [1.441, 0.841, -12.227], [5.81, 5.431, -11.959], [3.163, 5.455, -12.04], [1.695, 3.419, -10.847], [3.98, 0.215, -10.846], [0.172, 1.82, -9.584], [1.76, 6.252, -9.193], [4.543, 4.638, -9.194], [2.835, 1.809, -8.699], [1.026, 0.791, -8.08], [4.636, 2.839, -8.078], [3.158, 5.451, -7.797], [5.82, 5.445, -7.457], [2.18, 2.944, -6.901], [3.481, 0.687, -6.896], [1.922, 4.722, -6.303], [4.396, 6.172, -6.305], [1.634, 1.038, -6.17], [4.022, 2.594, -6.169], [3.939, 4.38, -5.509], [2.376, 6.516, -5.509], [5.49, 1.816, -5.266], [2.827, 1.816, -4.672], [1.21, 4.343, -4.527], [5.105, 6.552, -4.528], [1.357, 2.582, -3.738], [4.298, 1.05, -3.738], [4.627, 4.682, -3.738], [1.687, 6.214, -3.738], [0.873, 0.713, -2.982], [4.781, 2.919, -2.982], [3.157, 5.448, -2.76], [5.819, 5.448, -2.225], [3.536, 0.713, -2.003], [2.119, 2.919, -2.003], [4.349, 6.214, -1.246], [1.965, 4.682, -1.246], [1.635, 1.05, -1.246], [4.019, 2.582, -1.246], [3.865, 4.345, -0.489], [2.449, 6.551, -0.489], [5.49, 1.816, -0.267], [2.827, 1.816, 0.267], [1.203, 4.345, 0.489], [5.111, 6.551, 0.489], [1.357, 2.582, 1.246], [4.298, 1.05, 1.246], [4.627, 4.682, 1.246], [1.687, 6.214, 1.246], [0.873, 0.713, 2.003], [4.781, 2.919, 2.003], [3.157, 5.448, 2.225], [0.494, 5.448, 2.76], [3.536, 0.713, 2.982], [2.119, 2.919, 2.982], [4.349, 6.214, 3.738], [1.965, 4.682, 3.738], [1.635, 1.05, 3.738], [4.019, 2.582, 3.738], [3.858, 4.336, 4.531], [2.453, 6.547, 4.52], [5.493, 1.828, 4.718], [2.824, 1.814, 5.279], [1.205, 4.375, 5.512], [5.092, 6.521, 5.524], [4.31, 1.038, 6.186], [1.368, 2.623, 6.207], [4.604, 4.698, 6.268], [1.717, 6.153, 6.258], [0.837, 0.669, 6.907], [4.808, 2.906, 6.96], [3.174, 5.428, 7.297], [5.799, 5.387, 7.938], [3.537, 0.779, 8.041], [2.073, 2.9, 8.012], [1.596, 1.077, 8.538], [4.234, 2.496, 8.686], [4.33, 6.265, 8.824], [1.992, 4.653, 8.924], [2.446, 6.626, 9.402], [3.76, 4.043, 9.58], [0.26, 1.684, 9.708], [4.76, 6.457, 10.635], [1.463, 4.617, 10.981], [1.373, 7.258, 11.202], [4.619, 4.389, 11.542], [2.01, 1.456, 12.301], [4.685, 2.347, 12.543], [1.88, 4.608, 12.88], [3.606, 0.862, 12.941], [5.692, 6.251, 14.066], [0.855, 1.889, 14.114], [3.098, 6.178, 14.266], [1.572, 4.414, 15.481], [3.784, 0.607, 15.638], [4.263, 5.042, 16.655], [2.569, 2.446, 16.755], [1.713, 7.05, 16.89], [5.301, 2.465, 16.983], [1.518, 4.354, 18.184], [3.801, 0.714, 18.284], [2.93, 6.15, 19.598], [4.01, 3.418, 19.578], [1.243, 1.609, 19.611], [5.526, 6.045, 19.542], [3.841, 0.715, 20.959], [1.474, 4.31, 20.955], [5.282, 2.509, 22.344], [1.693, 7.018, 22.291], [4.229, 5.235, 22.308], [2.589, 2.453, 22.386], [1.47, 4.429, 23.639], [3.832, 0.581, 23.659]]}, "structure_relaxed_in_r2scan": {"lattice_angstrom": [[5.325, 0.0, 0.0], [0.659, 7.264, 0.0], [-0.174, 0.66, 37.143]], "species": ["Y", "Y", "Ir", "Ir", "Ir", "Ir", "Ga", "Y", "Y", "Y", "O", "O", "O", "O", "O", "O", "Ga", "Ga", "Ga", "Ga", "O", "O", "O", "O", "O", "O", "Ga", "Ga", "Ga", "Ga", "O", "O", "O", "O", "O", "O", "Ga", "Ga", "Ga", "Ga", "O", "O", "O", "O", "O", "O", "Ga", "Ga", "Ga", "Ga", "O", "O", "O", "O", "O", "O", "Ga", "Ga", "Ga", "Ga", "O", "O", "O", "O", "O", "O", "Ga", "Ga", "Ga", "Ga", "O", "O", "O", "O", "O", "O", "Ga", "Ga", "Ga", "Ga", "O", "O", "O", "O", "O", "Y", "Y", "O", "O", "Ga", "Ga", "Ir", "Y", "Ir", "Ir", "Ir", "Y", "Ir", "Y", "Ir", "Ir", "Ir", "Ir", "Y", "Y", "Ir", "Ir", "Ir", "Ir", "Y", "Y", "Ir", "Ir", "Ir"], "cartesian_positions_angstrom": [[4.22, 2.769, -12.23], [1.436, 0.854, -12.232], [5.824, 5.448, -11.927], [3.158, 5.44, -12.081], [1.681, 3.43, -10.834], [3.973, 0.196, -10.828], [0.165, 1.815, -9.566], [1.761, 6.253, -9.181], [4.551, 4.642, -9.186], [2.827, 1.816, -8.718], [1.023, 0.789, -8.071], [4.632, 2.844, -8.073], [3.158, 5.448, -7.785], [5.819, 5.447, -7.44], [2.177, 2.94, -6.876], [3.479, 0.692, -6.876], [1.923, 4.718, -6.3], [4.392, 6.177, -6.301], [1.638, 1.047, -6.175], [4.018, 2.585, -6.177], [3.94, 4.378, -5.498], [2.374, 6.518, -5.498], [5.49, 1.816, -5.253], [2.827, 1.816, -4.65], [1.212, 4.346, -4.508], [5.102, 6.549, -4.508], [1.357, 2.582, -3.738], [4.298, 1.05, -3.738], [4.627, 4.682, -3.738], [1.687, 6.214, -3.738], [0.873, 0.713, -2.982], [4.781, 2.919, -2.982], [3.157, 5.448, -2.76], [5.819, 5.448, -2.225], [3.536, 0.713, -2.003], [2.119, 2.919, -2.003], [4.349, 6.214, -1.246], [1.965, 4.682, -1.246], [1.635, 1.05, -1.246], [4.019, 2.582, -1.246], [3.865, 4.345, -0.489], [2.449, 6.551, -0.489], [5.49, 1.816, -0.267], [2.827, 1.816, 0.267], [1.203, 4.345, 0.489], [5.111, 6.551, 0.489], [1.357, 2.582, 1.246], [4.298, 1.05, 1.246], [4.627, 4.682, 1.246], [1.687, 6.214, 1.246], [0.873, 0.713, 2.003], [4.781, 2.919, 2.003], [3.157, 5.448, 2.225], [0.494, 5.448, 2.76], [3.536, 0.713, 2.982], [2.119, 2.919, 2.982], [4.349, 6.214, 3.738], [1.965, 4.682, 3.738], [1.635, 1.05, 3.738], [4.019, 2.582, 3.738], [3.862, 4.34, 4.514], [2.452, 6.545, 4.51], [5.492, 1.83, 4.7], [2.827, 1.818, 5.264], [1.21, 4.371, 5.497], [5.097, 6.524, 5.504], [4.31, 1.034, 6.185], [1.37, 2.625, 6.21], [4.609, 4.703, 6.263], [1.718, 6.146, 6.27], [0.843, 0.679, 6.88], [4.808, 2.907, 6.934], [3.183, 5.434, 7.267], [5.809, 5.396, 7.885], [3.537, 0.779, 8.009], [2.071, 2.9, 8.008], [1.589, 1.074, 8.523], [4.224, 2.506, 8.666], [4.317, 6.252, 8.81], [1.959, 4.645, 8.973], [2.436, 6.638, 9.366], [3.771, 4.066, 9.54], [0.242, 1.681, 9.669], [4.751, 6.452, 10.597], [1.439, 4.611, 10.907], [1.355, 7.264, 11.183], [4.608, 4.37, 11.545], [2.03, 1.441, 12.25], [4.712, 2.304, 12.502], [1.893, 4.573, 12.855], [3.601, 0.832, 12.932], [5.726, 6.258, 13.996], [0.869, 1.85, 14.067], [3.117, 6.126, 14.228], [1.578, 4.392, 15.461], [3.779, 0.572, 15.586], [4.29, 5.012, 16.589], [2.623, 2.448, 16.731], [1.729, 7.011, 16.841], [5.311, 2.423, 16.947], [1.513, 4.308, 18.16], [3.804, 0.646, 18.223], [2.965, 6.105, 19.557], [4.023, 3.382, 19.507], [1.278, 1.582, 19.536], [5.596, 6.061, 19.531], [3.844, 0.686, 20.919], [1.467, 4.244, 20.896], [5.31, 2.474, 22.262], [1.7, 6.993, 22.219], [4.256, 5.205, 22.23], [2.648, 2.466, 22.344], [1.488, 4.414, 23.6], [3.808, 0.533, 23.613]]}}], "notes_on_the_results": {"notes": ["in cell 1 one or more of the contact's atoms have at least four O neighbours, as in their oxide, which the mixed layer's thickness can miss; the barrier is that of this reacted interface", "at electron barriers under 0.27 eV the Fermi level is inside r²SCAN's own conduction band, whose electrons may hold the barrier up", "in its cell the two crystals have mixed, so the interface isn't abrupt: the barrier there is that of the mixed layer found, and not of the contact's own crystal and face, and the interface energy includes the heat of that reaction, as far as this thin cell and short search let it go", "the search could add or remove atoms at the chemical potentials given, as if from a reservoir, and the interface energy includes what that gained; had the two crystals been their only source, with pure elements left over, the same cells would give 0.60 J/m², or less if those elements reacted in turn"]}, "run_times": ["structure search with the learned potential PET-MAD (114 atoms): 629 s on 16 vCPUs (AMD EPYC).", "r²SCAN relaxation in our DFT code (114 atoms): 195 s on 16 vCPUs (AMD EPYC).", "r²SCAN single point in our DFT code (114 atoms): 255 s on 16 vCPUs (AMD EPYC)."]}